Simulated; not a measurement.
{"formula": "SrVP", "space_group": "P4/nmm", "property": "optical response and colour of a metal", "method": {"name": "r²SCAN+rVV10", "program": "dft", "known_error": "In our tests on 21 metals, its reflectance near 633 nm missed the measured one by 4 percentage points in the median, but by 19 to 28 in copper, TiN and AuAl₂, and in an earlier test by 38 in VN."}, "notes": ["The spectrum is that of independent particles, without local fields or spin–orbit coupling. The free electrons' damping isn't calculated, but taken as 0.1 eV. The transitions between bands are smeared by 0.1 eV, and their lifetimes, which would smooth peaks and dips, are left out.", "A reflectance is a flat surface's at normal incidence, and the colour is that of its mirror reflection in daylight. They and ε are means over polarisations. The film is free-standing and has that mean ε, and the sunlight is AM1.5G. The sphere is far smaller than the wavelength, and a value for a range is a mean over photon energy.", "These are the figures of the magnetic order that is given, and can change much with that order. The plasma energy and colour can be far off if the moments are false. Local fields would change ε most for light polarised perpendicular to its layers.", "The lowest plasmon is taken as the first energy at which ε₁ rises through zero with an ε₂ under 2, or under 5 if that zero is sharp. The strongest peak of energy loss can lie far higher. Over 8 eV ε₁ often grazes zero, so the plasmon can be many eV wide, and another zero could have counted. Its energy hasn't been tested against measurement."], "caution": "The crystal's structure or ground state is in some doubt; see the notes after the results.", "values": {"unscreened_plasma_energy_of_free_electrons_eV": 1.59, "least_unscreened_plasma_energy_over_polarisations_eV": 0.85, "polarisation_of_plasmon_and_onset": "across c", "lowest_plasmon_eV": 14.65, "interband_onset_eV": null, "reflectance_percent": {"450 nm": 36, "550 nm": 39, "633 nm": 40, "650 nm": 39}, "permittivity_at_633_nm": {"ε1": 4.7, "ε2": 12}, "interband_ε2": {"0.5 eV": 44, "0.75 eV": 18, "1 eV": 15, "1.25 eV": 16, "1.5 eV": 10, "2 eV": 12, "3 eV": 7.9, "5 eV": 8.0}, "colour_CIELAB": {"L*": 69, "a*": 4, "b*": 3, "C*": 5}, "sunlight_absorbed_by_an_opaque_piece_percent": 57, "daylight_through_a_10_nm_film_percent": 40, "width_of_hyperbolic_range_eV": 0.0, "absorption_of_a_small_sphere_in_water_um2_per_um3": {"400 to 700 nm": 20, "700 to 1350 nm": 9.1}, "mean_interband_ε2_from_800_to_2500_nm": 18}, "structure": {"origin_choice": 2, "cell": {"a": 3.79, "c": 9.915}, "sites": [["Sr", "2c", 0.25, 0.25, 0.3045], ["V", "2a", 0.75, 0.25, 0], ["P", "2c", 0.25, 0.25, 0.8454]], "relaxed_in": "r²SCAN+rVV10", "starting_structure": "a calculated one from the Alexandria database"}, "ground_state": {"method": "r²SCAN+rVV10", "program": "dft", "energy_above_hull_meV_per_atom": 103, "magnetic_order": "antiferromagnetic"}, "notes_on_the_results": {"notes": ["The free electrons' plasma energy is 1.59 eV (1.9 across c and 0.8 along c). The plasmon is given for light polarised across c, where the crystal conducts best. That polarisation's ε₁ first rises through zero at 0.15 eV, but with an ε₂ of 136 that is too damped to count as a plasmon. The lowest zero that is sharp, or has little loss, is the plasmon at 14.65 eV. By axis, the lowest plasmons are: none under 8 eV (a zero at 0.15 eV is too damped) across c and 7.78 eV (a zero at 1.57 eV is too damped) along c.", "Up to 8 eV, the mean ε₂ of the transitions between bands has local peaks of 12 at 2.0 eV and 8.3 at 4.9 eV. For light polarised across c, the ε₂ of the transitions between bands is already over 1 at 0.3 eV, the lowest energy that is looked at, so no onset is given. A clear window, in which it stays under 1 just above the plasmon, is looked for only where the plasmon lies under 5 eV.", "At 633 nm, depending on the polarisation, it reflects 41% across c and 39% along c, a contrast of 2 points.", "Between 0.5 and 5 eV, a small sphere of it in water absorbs with its most prominent peak at 4.08 eV, where its cross-section for each volume is 41 μm² per μm³ and ε is 0.95 + 5.6i for the polarisation that absorbs most. The sphere's plasmon needs ε₁ near −3.5 and a small ε₂.", "From 6.18 eV to 7.77 eV, ε₁ is negative for one polarisation and positive for another, and that is the widest of several such stretches. But to count as hyperbolic it has to be larger in size than ε₂ in both, and no such range is 0.05 eV wide. Within that stretch it comes nearest at 7.43 eV, where ε is 1.9 + 3.7i across c and −1.1 + 2.1i along c.", "The remaining notes are on the crystal's structure and ground state.", "Only some starts reach its moments, and DFT often gives such a metal moments that the real one lacks, so this one's may not be real."]}, "run_times": {"this_property": ["r²SCAN+rVV10 single point with independent-particle optics (6 atoms, 784 k-points, 196-point k-mesh for the optics, 90 bands, k·p interpolation between the k-points, spin-polarised): 37 s on 16 vCPUs (Intel Xeon)."]}}